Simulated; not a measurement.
{"formula": "Na4SiO4", "space_group": "P-1", "property": "Seebeck coefficient against doping and temperature", "of": {"carriers": "holes"}, "method": {"name": "Boltzmann equation at a constant relaxation time, on r²SCAN's bands with spin–orbit coupling", "program": "The DFT code and BoltzTraP2 26.3.1", "known_error": "In our only tests with gaps over 1 eV in r²SCAN, on three oxides and TiCoSb, whose gaps reach 2.2 eV, it fell short of all 14 measured coefficients, typically by a third."}, "notes": ["BoltzTraP2 interpolated the bands from 214 k-points that symmetry leaves distinct, and misses further points near the edges by about 1 meV.", "Each mass is that of one parabolic band with as many holes and the same conductivity or Seebeck coefficient.", "The values without an axis are for grains of all orientations side by side. In so low a symmetry the axes are the conductivity's principal ones, which are found anew at each doping and temperature.", "While one sign of carrier conducts, the coefficient depends on how the relaxation time changes with energy, and not on its length. The second set of values has scattering in proportion to the density of states, which in doped crystals missed measurements by more, nearly always falling short, and sometimes had the wrong sign.", "Doping only moves the Fermi level in the static crystal's bands, which is crude at 10²¹ per cm³. Phonon drag and polarons are left out, and whether the crystal can be so doped or so heated isn't calculated.", "The remaining notes are on the crystal's structure and ground state.", "The gap in r²SCAN is typically 20 to 30% too narrow, by our tests."], "caution": "Some of these results are doubtful; see the notes after them.", "values": {"net_doping_per_cm3": [1e+18, 1e+19, 1e+20, 1e+21], "seebeck_coefficient_microvolt_per_K": {"300 K": [796, 598, 400, 208], "600 K": [888, 690, 492, 296], "900 K": [925, 727, 528, 331]}, "seebeck_coefficient_with_scattering_by_density_of_states_microvolt_per_K": {"300 K": [722, 524, 326, 137], "600 K": [838, 639, 442, 249], "900 K": [904, 706, 508, 313]}, "seebeck_coefficient_by_axis_microvolt_per_K": {"best conducting": {"300 K": [787, 589, 392, 205], "600 K": [904, 706, 508, 314], "900 K": [942, 744, 546, 348]}, "second": {"300 K": [778, 580, 382, 183], "600 K": [855, 656, 458, 263], "900 K": [922, 724, 525, 327]}, "third": {"300 K": [846, 648, 449, 253], "600 K": [901, 702, 504, 302], "900 K": [898, 700, 501, 304]}}, "conductivity_over_relaxation_time_1e18_per_ohm_m_s": {"300 K": [0.0015, 0.015, 0.15, 1.3], "600 K": [0.00083, 0.0083, 0.082, 0.79], "900 K": [0.00064, 0.0064, 0.064, 0.62]}, "conductivity_over_relaxation_time_by_axis_1e18_per_ohm_m_s": {"best conducting": {"300 K": [0.0018, 0.018, 0.18, 1.5], "600 K": [0.0011, 0.011, 0.11, 1.0], "900 K": [0.00088, 0.0088, 0.088, 0.87]}, "second": {"300 K": [0.0017, 0.017, 0.17, 1.4], "600 K": [0.00075, 0.0075, 0.074, 0.69], "900 K": [0.00053, 0.0053, 0.053, 0.52]}, "third": {"300 K": [0.00091, 0.0091, 0.091, 0.88], "600 K": [0.00068, 0.0068, 0.068, 0.66], "900 K": [0.00049, 0.0049, 0.049, 0.47]}}, "fermi_level_below_the_valence_band_top_eV": {"300 K": [-0.19, -0.13, -0.07, -0.01], "600 K": [-0.44, -0.32, -0.2, -0.08], "900 K": [-0.7, -0.52, -0.35, -0.16]}, "conductivity_mass_in_electron_masses": {"300 K": [19, 19, 19, 22], "600 K": [34, 34, 34, 36], "900 K": [44, 44, 44, 45]}, "seebeck_mass_in_electron_masses": {"300 K": [10, 10, 10, 10], "600 K": [11, 11, 11, 11], "900 K": [9.4, 9.4, 9.4, 9.3]}, "highest_power_factor_over_relaxation_time_1e10_W_per_m_K2_s": {"300 K": 5.5, "600 K": 6.9, "900 K": 6.8}, "doping_at_that_power_factor_per_cm3": {"300 K": 1e+21, "600 K": 1e+21, "900 K": 1e+21}, "seebeck_coefficient_at_that_power_factor_microvolt_per_K": {"300 K": 208, "600 K": 296, "900 K": 331}, "gap_of_these_bands_eV": 3.97}, "structure": {"cell": {"a": 5.554, "b": 5.561, "c": 8.387, "alpha": 71.81, "beta": 80.85, "gamma": 67.52}, "sites": [["Na", "2i", 0.2315, 0.4825, 0.0622], ["Na", "2i", 0.2362, 0.597, 0.67], ["Na", "2i", 0.2566, 0.2357, 0.4814], ["Na", "2i", 0.2665, 0.0457, 0.8901], ["Si", "2i", 0.2242, 0.843, 0.252], ["O", "2i", 0.0419, 0.15, 0.1479], ["O", "2i", 0.0414, 0.6534, 0.3061], ["O", "2i", 0.3537, 0.8466, 0.4129], ["O", "2i", 0.4638, 0.7089, 0.1255]], "relaxed_in": "r²SCAN", "starting_structure": "a calculated one from the Materials Project"}, "ground_state": {"method": "r²SCAN", "program": "dft", "energy_above_hull_meV_per_atom": 0, "magnetic_order": "none"}, "notes_on_the_results": {"notes": ["The holes are so heavy that they may hop rather than move in bands, which the calculation assumes.", "The bands have a gap of 3.97 eV, against a gap of 3.98 eV without spin–orbit coupling.", "Within 0.3 eV of their top, the valence bands have maxima at the zone-boundary point k = (0.5, 0, 0.5) (one valley), at the zone-boundary point k = (0.5, 0.5, 0.5) (one valley, 0.07 eV lower), at the zone-boundary point k = (0.5, 0.5, 0) (one valley, 0.10 eV lower), at the zone-boundary point k = (0.5, 0.5, 0.5) (one valley, 0.14 eV lower) and further off at other points. Here k is in the reciprocal axes of the conventional cell. Valleys with a barrier of under 15 meV between them count as one.", "The highest power factor is sought among the dopings of 10¹⁷ to 10²¹ per cm³ that give the coefficient the carriers' own sign, and leave the Fermi level within 0.5 eV of the gap. At 300, 600 and 900 K it is still rising at one of those limits."]}, "run_times": {"this_property": ["r²SCAN+SOC single point with band energies, 3 runs (18 atoms, 48 k-points): from 20 s (bands at 53 k-points) to 36 s (bands at 99 k-points) on 16 vCPUs (AMD EPYC), summing to 87 s.", "BoltzTraP2, band interpolation and Boltzmann transport (18 atoms, 13 bands, 214 irreducible k-points): 7 s on 4 vCPUs (Intel Xeon).", "BoltzTraP2, band interpolation and search for valleys (18 atoms, 13 bands, 214 irreducible k-points): 4 s on 4 vCPUs (Intel Xeon).", "Together these used 24 vCPU-minutes."]}}